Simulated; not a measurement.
{"formula": "BaSrAg2S2F2", "space_group": "P4mm", "property": "infrared spectrum", "method": {"name": "r²SCAN, from the harmonic vibrations at Γ and the Born charges", "program": "dft", "known_error": "In our tests of r²SCAN on 200 measured infrared and Raman lines of 41 crystals, half of the frequencies were within 1.6% and nine in ten within 7%, soft ones worst, but no intensity was compared with a measurement."}, "notes": ["By symmetry, the optical modes are 2B1, seen in Raman spectra alone; and 5A1 + 7E, seen in both Raman and infrared spectra.", "Only a few kinds of bond are examined in naming a mode's motion, so it may also stretch others.", "The lines are at their harmonic, transverse frequencies. Stability away from Γ wasn't calculated. Intensities are areas, averaged over directions and for a mole of the formula as it's written. A relative one has the largest as 100, and is null where symmetry forbids the line. Brackets give the direction of the field that is absorbed. Only the main shares of the kinetic energy are given.", "The remaining notes are on the crystal's structure and ground state.", "r²SCAN puts Cu's and Ag's filled d levels too high, so such a compound's gap is typically 0.6 to 1.1 eV too narrow, and can close."], "structure": {"cell": {"a": 4.155, "c": 9.253}, "sites": [["Ag", "2c", 0.5, 0, 0], ["Ba", "1a", 0, 0, 0.3447], ["Sr", "1b", 0.5, 0.5, 0.666], ["S", "1a", 0, 0, 0.8176], ["S", "1b", 0.5, 0.5, 0.1862], ["F", "2c", 0.5, 0, 0.5192]], "relaxed_in": "r²SCAN", "starting_structure": "a calculated one from the Open Quantum Materials Database"}, "values": {"infrared_active_lines": 12, "strongest_line_cm-1": 126, "its_intensity_km_per_mol": 859, "total_intensity_km_per_mol": 2319, "highest_polar_longitudinal_frequency_cm-1": 366, "lines": [{"frequency_cm-1": 39, "symmetry": "E (⊥ c)", "relative_intensity": 5, "raman_active": true, "kinetic_energy": "Ag 60%, Ba 20%"}, {"frequency_cm-1": 60, "symmetry": "B1", "relative_intensity": null, "raman_active": true, "kinetic_energy": "Ag 100%"}, {"frequency_cm-1": 86, "symmetry": "E (⊥ c)", "relative_intensity": 0, "raman_active": true, "kinetic_energy": "Ag 48%, Sr 21%, Ba 18%"}, {"frequency_cm-1": 90, "symmetry": "A1 (∥ c)", "relative_intensity": 3, "raman_active": true, "kinetic_energy": "Ag 47%, Ba 30%, Sr 16%"}, {"frequency_cm-1": 97, "symmetry": "E (⊥ c)", "relative_intensity": 5, "raman_active": true, "kinetic_energy": "Ag 39%, Sr 37%, Ba 18%"}, {"frequency_cm-1": 126, "symmetry": "E (⊥ c)", "relative_intensity": 100, "raman_active": true, "kinetic_energy": "S 80%"}, {"frequency_cm-1": 152, "symmetry": "A1 (∥ c)", "relative_intensity": 0, "raman_active": true, "kinetic_energy": "Sr 55%, Ba 38%"}, {"frequency_cm-1": 167, "symmetry": "A1 (∥ c)", "relative_intensity": 59, "raman_active": true, "kinetic_energy": "S 68%"}, {"frequency_cm-1": 186, "symmetry": "E (⊥ c)", "relative_intensity": 1, "raman_active": true, "kinetic_energy": "S 87%"}, {"frequency_cm-1": 217, "symmetry": "E (⊥ c)", "relative_intensity": 60, "raman_active": true, "kinetic_energy": "F 85%", "motion": "stretches Sr–F and Ba–F"}, {"frequency_cm-1": 222, "symmetry": "B1", "relative_intensity": null, "raman_active": true, "kinetic_energy": "F 100%", "motion": "stretches Ba–F and Sr–F"}, {"frequency_cm-1": 251, "symmetry": "A1 (∥ c)", "relative_intensity": 0, "raman_active": true, "kinetic_energy": "S 94%"}, {"frequency_cm-1": 280, "symmetry": "E (⊥ c)", "relative_intensity": 0, "raman_active": true, "kinetic_energy": "F 98%", "motion": "stretches Sr–F and Ba–F"}, {"frequency_cm-1": 305, "symmetry": "A1 (∥ c)", "relative_intensity": 37, "raman_active": true, "kinetic_energy": "F 75%, S 17%", "motion": "stretches Ba–F and Sr–F"}]}, "ground_state": {"method": "r²SCAN", "program": "dft", "energy_above_hull_meV_per_atom": 6, "magnetic_order": "none"}, "notes_on_the_results": {"notes": ["The Born charges, as means over directions and each element's atoms, are 0.97 for Ag, 2.91 for Ba, 2.85 for Sr, −2.20 for S and −1.65 for F. A line's dipole needn't follow from the mean Born charges, since their principal values run from 0.56 to 1.22 for Ag, from −2.54 to −1.51 for S and from −2.22 to −1.28 for F."]}, "run_times": {"this_property": ["r²SCAN DFPT Γ-point phonons, permittivity and Born charges with their ground state (8 atoms, 100 k-points, further k-points of its own for the field's response): 49 s on 16 vCPUs (Intel Xeon)."]}}